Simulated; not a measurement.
{"formula": "Sc3PtIn2", "space_group": "Cmmm", "property": "relaxed structure and formation energy", "method": {"name": "r²SCAN", "program": "dft", "known_error": "On alloys and other crystals with few anions or none in our tests, it missed measured formation enthalpies by 0.05 eV per atom and volumes by 1.5% on average. Its competing phases and elements may have used any of our builds. Put on one zero, their energies agreed within 0.13 meV per atom in nine of ten, but about one magnetic run in fifty ended in another state."}, "notes": ["A learned potential took the relaxation's first steps, and DFT finished it. No distortion of lower symmetry was looked for, except any that an order of spins or orbitals brings, so the crystal may be unstable against one.", "The values with spin–orbit coupling rest on a further run, with no atom moved. All the others leave it out.", "The hull is built from a list of measured and predicted phases of these elements, in the same method. Most of those were relaxed by a learned potential and then loosely by DFT, which in a few left the potential's cell as it was.", "In our tests the cohesive energies of 22 transition metals missed by 0.4 eV per atom on average, and a compound carries its elements' errors in proportion.", "The states at the Fermi level are averaged over about 0.1 eV.", "A label such as Sc1 counts that element's sites, in the structure's order.", "The formation energy is relative to hcp Sc (ferromagnetic in r²SCAN, unlike the real metal; the moments lower that metal by about 40 meV per Sc atom), fcc Pt and tetragonal In.", "Our list of phases has no other structure of this formula, so none was compared."], "values": {"formation_energy_eV_per_atom": -0.789, "energy_above_hull_meV_per_atom": 59, "cohesive_energy_eV_per_atom": 4.55, "band_gap_eV": 0.0, "states_at_fermi_level_per_eV_per_atom": 0.62, "unenhanced_sommerfeld_coefficient_mJ_per_K2_per_mol_of_atoms": 1.47, "density_g_per_cm3": 7.43, "volume_Å3_per_atom": 20.85, "magnetic_order": "none", "formation_energy_with_spin_orbit_eV_per_atom": -0.786, "band_gap_with_spin_orbit_eV": 0.0, "states_at_fermi_level_with_spin_orbit_per_eV_per_atom": 0.6, "dimensions_of_bonding": 3, "is_polar": false, "nearest_neighbours_Å": {"Sc–Pt": 2.71, "Sc–In": 2.96}, "neighbours": {"Sc1": "2 Pt at 2.71 Å, 6 In (2 at 2.96, 2 at 2.99 and 2 at 3.07 Å) and 6 Sc (4 at 3.49, 1 at 3.53 and 1 at 3.64 Å)", "Sc2": "3 Pt (2 at 2.88 and 1 at 3.15 Å), 5 In at 2.99 to 3.26 Å and 5 Sc (1 at 3.11, 2 at 3.27 and 2 at 3.49 Å)", "Pt": "8 Sc (2 at 2.71, 4 at 2.88 and 2 at 3.15 Å) and 2 In at 3.15 Å", "In1": "8 Sc (4 at 2.96 and 4 at 2.99 Å), 4 Pt at 3.15 Å and 2 In at 3.58 Å", "In2": "8 Sc (4 at 2.99 and 4 at 3.26 Å) and 6 In (4 at 3.43 and 2 at 3.58 Å)", "In3": "8 Sc (2 at 3.07, 2 at 3.08 and 4 at 3.12 Å) and 4 In (2 at 3.37 and 2 at 3.43 Å)"}, "lowest_mixture_of_other_formulas": [{"formula": "Sc11Pt4In9", "space_group": "Cmmm", "share_of_atoms": 0.8, "formation_energy_eV_per_atom": -0.869, "structure_is_from": "Alexandria"}, {"formula": "Sc8PtIn3", "space_group": "P6_3mc", "share_of_atoms": 0.133, "formation_energy_eV_per_atom": -0.623, "structure_is_by_analogy": true}, {"formula": "Sc2Pt", "space_group": "Pnma", "share_of_atoms": 0.067, "formation_energy_eV_per_atom": -1.047, "structure_is_from": "the Materials Project"}], "energy_above_that_mixture_meV_per_atom": 59}, "structure": {"cell": {"a": 4.753, "b": 14.69, "c": 7.168}, "sites": [["Sc", "4k", 0, 0, 0.2459], ["Sc", "8n", 0, 0.3263, 0.2172], ["Pt", "4i", 0, 0.1403, 0], ["In", "2b", 0.5, 0, 0], ["In", "2c", 0.5, 0, 0.5], ["In", "4j", 0, 0.1686, 0.5]], "relaxed_in": "r²SCAN", "before_relaxation": {"source": "a calculated one from the Alexandria database", "space_group": "Cmmm", "cell": {"a": 4.76, "b": 14.739, "c": 7.218}, "sites": [["Sc", "4k", 0, 0, 0.2462], ["Sc", "8n", 0, 0.3262, 0.2172], ["Pt", "4i", 0, 0.1414, 0], ["In", "2b", 0.5, 0, 0], ["In", "2c", 0.5, 0, 0.5], ["In", "4j", 0, 0.169, 0.5]]}}, "notes_on_the_results": {"notes": ["No lower state came from starting with parallel or opposed spins."]}, "run_times": {"relaxation_and_ground_state": ["The learned potential PET-MAD, first guess at the structure, which DFT may not use (12 atoms): 14 s on 4 vCPUs (AMD EPYC).", "r²SCAN single point, 8 runs (12 atoms): from 10 s (160 k-points, light settings) to 39 s (144 k-points, spin-polarised, light settings) on 4 vCPUs, summing to 3.5 min.", "r²SCAN single point, 4 runs: from 11 s (12 atoms, 384 k-points) to 23 s (24 atoms, 72 k-points, spin-polarised, light settings) on 16 vCPUs, summing to 67 s.", "r²SCAN relaxation (12 atoms, 160 k-points, 5 steps): 12 s on 16 vCPUs (AMD EPYC).", "r²SCAN single point with band energies (12 atoms, 192 k-points, bands at 190 k-points): 17 s on 16 vCPUs (AMD EPYC).", "r²SCAN single point with density of states (12 atoms, 72 k-points, 576-point k-mesh for the density of states): 13 s on 16 vCPUs (AMD EPYC).", "r²SCAN+SOC single point with density of states (12 atoms, 72 k-points, 576-point k-mesh for the density of states): 47 s on 16 vCPUs (AMD EPYC).", "Together these used 57 vCPU-minutes."]}}